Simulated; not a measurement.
{"formula": "Hf6NiSb2", "space_group": "P-62m", "property": "Mössbauer parameters", "of": {"nucleus": "121Sb"}, "method": {"name": "r²SCAN", "program": "dft", "known_error": "In our tests its isomer shifts missed 16 measured ones by 0.5 mm/s on average, and its quadrupole couplings missed 83 measured ones of various elements, three of them Sb's, by 10% in the median."}, "notes": ["The parameters are for atoms at rest. Velocities are for the γ ray of 37.13 keV. The coupling is eQVzz, for the ground level's tabulated quadrupole moment Q of −543 mb (Stone, IAEA, INDC(NDS)-0833, 2021).", "The isomer shift is against InSb, from the density at the nucleus by a straight line that is fitted to the measured shifts of 16 sites. In our tests that line put InSb itself at +0.47 mm/s, and not at zero. How well it ranks similar crystals hasn't been tested.", "Spin–orbit coupling is left out, which can move the gradients at and beside Hf and Sb. In our tests it moved some heavy elements' by next to nothing, and Bi's in Bi₂Se₃ by over half."], "values": {"sites": {"Sb": {"isomer_shift_mm_per_s": 2.38, "quadrupole_coupling_mm_per_s": 0.53, "Vzz_1e21_V_per_m2": -1.2, "asymmetry": 0, "Vzz_axis": "along c"}}}, "structure": {"cell": {"a": 7.676, "c": 3.614}, "sites": [["Hf", "3f", 0.3988, 0, 0], ["Hf", "3g", 0.7604, 0, 0.5], ["Ni", "1a", 0, 0, 0], ["Sb", "2d", "1/3", "2/3", 0.5]], "relaxed_in": "r²SCAN", "starting_structure": "a calculated one from the Materials Project"}, "ground_state": {"method": "r²SCAN", "program": "dft", "energy_above_hull_meV_per_atom": 0, "magnetic_order": "none"}, "notes_on_the_results": {"notes": ["By Löwdin's projections, Sb's valence shell holds 1.42 s and 3.68 p electrons, of which the p orbital along the axis of Vzz holds 1.21 electrons, and the two across it 1.24 each on average. These counts move charge from anions to cations, so they compare only between sites with like neighbours, and to about 0.03 electron. In our tests an imbalance of under 0.2 electron followed the gradient poorly. In a few test crystals an s electron was worth about −19 mm/s of shift, and a p electron +1."]}, "run_times": {"this_property": ["r²SCAN single point with electric field gradients (9 atoms, 2,783 k-points): 35 s on 16 vCPUs (AMD EPYC).", "r²SCAN single point with electric field gradients (9 atoms, 1,458 k-points): 1.8 min on 4 vCPUs (AMD EPYC).", "r²SCAN single point (9 atoms, 686 k-points): 79 s on 4 vCPUs (AMD EPYC).", "Together these used 22 vCPU-minutes."]}}